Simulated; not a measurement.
{"formula": "BiCu2O4", "space_group": "Fddd", "property": "phonon spectrum", "method": {"name": "harmonic phonons by finite displacements in r²SCAN", "program": "Our DFT code for the forces and phonopy 4.13 for the interpolation, with our own scripts for the force constants and sums", "known_error": "In our tests of r²SCAN, 11 of 136 crystals with a measured structure had an imaginary mode, and in 7 crystals whose lowest mode was at 20i to 73i cm⁻¹, VASP's lay within 9 cm⁻¹ of it."}, "notes": ["The force constants are from frozen waves at 5 distinct wavevectors, on a superlattice that is at least 11 Å across.", "The electrons are smeared by 0.15 eV, which weakens any anomaly that comes from the Fermi surface.", "The zone's boundary is listed only where a wave doubles the cell.", "The k-points can move a metal's low modes far: in our tests a denser mesh raised one by half in one metal, and made a large imaginary one real in another.", "The spectrum is that of this magnetic state, and weak moments that the real metal lacks could hide an instability.", "The dispersion's lines are in the reciprocal axes of the conventional cell, and run from Γ up to the wave that doubles the primitive cell. A point with * is interpolated, which is least sure for the lowest branches, and can make a real mode imaginary.", "A negative frequency is an imaginary one.", "Wavevectors q are in the reciprocal axes of the conventional cell.", "The vibrations are calculated without spin–orbit coupling, which can shift them with such heavy atoms.", "The remaining notes are on the crystal's structure and ground state.", "r²SCAN binds monovalent Cu in oxides too weakly against divalent Cu and the metal, by about 0.1 eV for each Cu atom in our test against measurement. So it makes Cu₂O unstable against CuO and Cu, though the real one is stable.", "Without a U, r²SCAN can turn an insulating oxide or halide with moments into a metal.", "r²SCAN can give a metal moments that are too large, or that the real one lacks, and can choose the wrong order."], "caution": "Some of these results are doubtful; see the notes after them.", "values": {"has_imaginary_modes": true, "most_imaginary_frequency_cm-1": -369, "most_imaginary_at": "Γ", "highest_frequency_cm-1": 610, "optical_frequencies_at_gamma_cm-1": [-369, -257, -63, -43, -42, 74, 74, 116, 118, 124, 149, 154, 164, 182, 215, 221, 227, 236, 239, 253, 262, 282, 303, 316, 378, 382, 389, 394, 401, 449, 481, 483, 489, 503, 528, 530, 558, 559, 593], "frequencies_at_zone_boundary_cm-1": {"q = (0, 0, 1)": [-299, -299, -39, -39, 29, 29, 38, 38, 74, 74, 102, 102, 134, 134, 166, 166, 202, 202, 225, 225, 234, 234, 275, 275, 279, 279, 352, 352, 389, 389, 415, 415, 466, 466, 486, 486, 498, 498, 546, 546, 577, 577], "q = (1/2, 1/2, 1/2)": [-277, -115, -109, 43, 46, 47, 67, 70, 80, 106, 107, 124, 134, 137, 164, 166, 180, 195, 213, 222, 226, 237, 245, 260, 273, 291, 303, 324, 346, 357, 386, 431, 435, 443, 490, 504, 504, 511, 533, 565, 565, 583], "q = (1, 0, 0)": [-143, -143, 35, 35, 50, 50, 63, 63, 121, 121, 147, 147, 148, 148, 194, 194, 212, 212, 225, 225, 245, 245, 254, 254, 259, 259, 274, 274, 347, 347, 430, 430, 467, 467, 468, 468, 473, 473, 529, 529, 581, 581], "q = (0, 1, 0)": [-102, -102, -40, -40, 40, 40, 99, 99, 115, 115, 151, 151, 153, 153, 173, 173, 206, 206, 211, 211, 230, 230, 263, 263, 271, 271, 313, 313, 322, 322, 420, 420, 463, 463, 465, 465, 476, 476, 554, 554, 562, 562]}, "dispersion_cm-1": {"(ζ, 0, 0)": {"ζ = 0": [-369, -257, -63, -43, -42, 0, 0, 0, 74, 74, 116, 118, 124, 149, 154, 164, 182, 215, 221, 227, 236, 239, 253, 262, 282, 303, 316, 378, 382, 389, 394, 401, 449, 481, 483, 489, 503, 528, 530, 558, 559, 593], "ζ = 1/2*": [-231, -230, -37, 19, 40, 54, 71, 72, 106, 109, 115, 129, 135, 145, 148, 159, 185, 193, 200, 215, 259, 259, 261, 261, 278, 280, 281, 308, 319, 375, 395, 405, 419, 435, 491, 500, 507, 515, 541, 551, 564, 610], "ζ = 1": [-143, -143, 35, 35, 50, 50, 63, 63, 121, 121, 147, 147, 148, 148, 194, 194, 212, 212, 225, 225, 245, 245, 254, 254, 259, 259, 274, 274, 347, 347, 430, 430, 467, 467, 468, 468, 473, 473, 529, 529, 581, 581]}, "(0, ζ, 0)": {"ζ = 0": [-369, -257, -63, -43, -42, 0, 0, 0, 74, 74, 116, 118, 124, 149, 154, 164, 182, 215, 221, 227, 236, 239, 253, 262, 282, 303, 316, 378, 382, 389, 394, 401, 449, 481, 483, 489, 503, 528, 530, 558, 559, 593], "ζ = 1/2*": [-292, -140, -62, -39, 28, 41, 50, 70, 92, 102, 107, 132, 146, 154, 157, 160, 178, 191, 215, 231, 232, 238, 249, 270, 283, 287, 301, 364, 376, 379, 417, 421, 426, 432, 470, 495, 499, 501, 529, 542, 565, 598], "ζ = 1": [-102, -102, -40, -40, 40, 40, 99, 99, 115, 115, 151, 151, 153, 153, 173, 173, 206, 206, 211, 211, 230, 230, 263, 263, 271, 271, 313, 313, 322, 322, 420, 420, 463, 463, 465, 465, 476, 476, 554, 554, 562, 562]}, "(0, 0, ζ)": {"ζ = 0": [-369, -257, -63, -43, -42, 0, 0, 0, 74, 74, 116, 118, 124, 149, 154, 164, 182, 215, 221, 227, 236, 239, 253, 262, 282, 303, 316, 378, 382, 389, 394, 401, 449, 481, 483, 489, 503, 528, 530, 558, 559, 593], "ζ = 1/2*": [-347, -265, -56, -38, -31, 22, 31, 38, 69, 79, 97, 118, 129, 144, 157, 167, 189, 214, 218, 231, 234, 237, 252, 271, 279, 305, 322, 377, 385, 389, 392, 425, 439, 483, 484, 489, 501, 510, 535, 556, 568, 587], "ζ = 1": [-299, -299, -39, -39, 29, 29, 38, 38, 74, 74, 102, 102, 134, 134, 166, 166, 202, 202, 225, 225, 234, 234, 275, 275, 279, 279, 352, 352, 389, 389, 415, 415, 466, 466, 486, 486, 498, 498, 546, 546, 577, 577]}}, "density_of_states": {"bin_width_cm-1": 40, "percent_of_modes": [4, 8, 7, 8, 7, 8, 9, 5, 4, 4, 6, 3, 8, 5, 5, 0], "percent_imaginary": 8.0}, "mean_frequency_cm-1": null, "zero_point_energy_meV_per_atom": null, "vibrational_entropy_J_per_K_mol_atoms": null, "isochoric_heat_capacity_J_per_K_mol_atoms": null}, "structure": {"origin_choice": 2, "cell": {"a": 6.528, "b": 9.162, "c": 11.674}, "sites": [["Bi", "8a", 0.125, 0.125, 0.125], ["Cu", "16d", 0.5, 0.5, 0.5], ["O", "32h", 0.0339, 0.2969, 0.989]], "relaxed_in": "r²SCAN", "starting_structure": "a calculated one from the Alexandria database"}, "ground_state": {"method": "r²SCAN", "program": "our DFT code", "energy_above_hull_meV_per_atom": 107, "magnetic_order": "ferromagnetic", "kind_of_order_is_decided_in_this_method": false}, "notes_on_the_results": {"notes": ["The imaginary modes weren't calculated again with more k-points, although too few can make one where the bands are steep.", "There are imaginary modes at 5 of the 5 wavevectors that were calculated. The lowest calculated mode is 369i cm⁻¹ at Γ. It has 100% of its kinetic energy on O. O moves furthest. So in r²SCAN the crystal would distort at 0 K, but that functional can invent such a mode in a magnetic metal. In our test it gave a stable ferromagnet (hcp Co) a mode of about 250i cm⁻¹ in two codes, where PBEsol has a real one at 266 cm⁻¹.", "The sums over the modes don't count as values, since they need every mode to be real. With every imaginary mode, which is 8.0% of all, taken as a real one of the same size, the sums over the zone give a mean frequency of 272 cm⁻¹, a zero-point energy of 50.5 meV per atom, and at 298 K an entropy of 27.0 and a heat capacity of 21.0 J/(K·mol of atoms).", "It's calculated as a metal, without LO–TO splitting, so if the real crystal has a gap, the top of each band of modes may be too low.", "The forces are those of its calculated ferromagnetic order at 0 K.", "The remaining notes are on the crystal's structure and ground state.", "The crystal lies 107 meV per atom above another structure of this formula, one from our own calculations in space group I4_1/a.", "The magnetic order is undecided, since the lowest states are too close to rank with confidence."]}, "run_times": {"this_property": ["Our DFT code, r²SCAN single point, 57 runs (spin-polarised): from 16 s (14 atoms, 256 k-points) to 1.9 min (28 atoms, 128 k-points) on 16 vCPUs (AMD EPYC), summing to 75 min.", "phonopy, phonon spectrum and thermal properties from given force constants (14 atoms): 2 s on 4 vCPUs (AMD EPYC).", "phonopy, phonon density of states from given force constants (14 atoms): 2 s on 4 vCPUs (AMD EPYC).", "phonopy, phonon dispersion from given force constants (14 atoms): 1 s on 4 vCPUs (AMD EPYC).", "Together these used 20 vCPU-hours."]}}